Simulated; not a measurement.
{"formula": "LiLa2ReO6", "space_group": "P2_1/c", "property": "surface energy and band edges", "of": {"face": "(0 0 1)", "terminations": ["2 O, with LiRe at 0.36 Å beneath it as cut", "La2O2, with 2 O at 1.60 Å beneath it as cut"]}, "method": {"name": "r²SCAN on a slab, with HSE06 for the band edges that are marked so", "program": "dft", "known_error": "Magnets with a gap are untested, and on ten faces of other crystals ionisation energies were on average 0.8 eV too low in r²SCAN and 0.4 eV off in HSE06, and up to 1.7 and 1.1 too low."}, "notes": ["The slab was started in the crystal's magnetic order, and no other was tried at the face.", "The moments are sizes, for each element's outermost atoms, however deep those lie. Each is within a sphere whose radius is about 0.4 of its atom's shortest bond, so a change in that bond at the face changes the value by that alone.", "The cut breaks 18.7 La–O (2.40 to 2.79 Å), 3.1 Li–O (2.09 Å) and 3.1 Re–O (1.94 Å) bonds per nm², for the two new faces together.", "The slab's two sides differ, so its energy and stress are their means, and any pair of numbers is in the order of the terminations.", "The slab's atoms weren't shaken in DFT, so any distortion that orders the orbitals at the face may have been missed. In our tests with a U on six faces whose ions have a choice of orbitals, shaking lowered two surface energies, by 12 and 23%.", "The slab is bare and stoichiometric. A learned potential (PET-OMat) chose its cut and starting positions, from which r²SCAN relaxed it, with its middle held. A reconstruction may have been missed.", "The values leave out spin–orbit coupling.", "The remaining notes are on the crystal's structure and ground state.", "The magnetic orders were compared without spin–orbit coupling, which is strong on Re, and can change which is lowest.", "r²SCAN can choose the wrong magnetic order, or give one to a crystal that really has none."], "caution": "Some of these results are doubtful; see the notes after them.", "values": {"mean_surface_energy_J_per_m2": 1.02, "ionisation_energy_eV": [5.35, 2.39], "electron_affinity_eV": [4.95, 1.99], "ionisation_energy_hse06_eV": [6.2, 3.11], "electron_affinity_hse06_eV": [4.63, 1.54], "mean_tensile_surface_stress_averaged_over_directions_N_per_m": 0.8, "outer_atoms_move_out_from_slab_middle_A": [{"O": {"least": -0.8, "greatest": 1.53}}, {"O": {"least": 0.16, "greatest": 0.37}, "La": {"least": -0.27, "greatest": -0.12}}], "moment_within_spheres_of_topmost_atoms_μB": [{"Re": 0.33}, {"Re": 1.31}], "their_moment_within_spheres_in_the_crystal_μB": [{"Re": 0.85}, {"Re": 0.83}]}, "structure": {"cell": {"a": 5.603, "b": 5.715, "c": 9.555, "beta": 125.19}, "sites": [["Li", "2a", 0, 0, 0], ["La", "4e", 0.2337, 0.0508, 0.747], ["Re", "2d", 0.5, 0, 0.5], ["O", "4e", 0.1653, 0.1995, 0.4541], ["O", "4e", 0.2637, 0.7224, 0.4551], ["O", "4e", 0.3449, 0.0192, 0.259]], "relaxed_in": "r²SCAN", "starting_structure": "a calculated one from the Materials Project", "slab": {"atoms": 120, "thickness_A": 23.4, "surface_cell": {"a": 8.0, "b": 8.01, "gamma": 88.9}}}, "ground_state": {"method": "r²SCAN", "program": "dft", "energy_above_hull_meV_per_atom": 35, "magnetic_order": "antiferromagnetic"}, "notes_on_the_results": {"notes": ["Relaxing moves O atoms by up to 2.6 Å, so the values are of a face that has rearranged, and may no longer end as it was cut.", "The surface stress isn't converged with thickness: a thinner slab gives 0.4 N/m.", "The remaining notes are on the crystal's structure and ground state.", "Without a U, the gap in r²SCAN of a compound with moments on an open d shell can be several times too narrow."]}, "run_times": {"this_property": ["The learned potential PET-OMat, first guess at the structure, which DFT may not use (40 atoms): 12 s on 4 vCPUs (AMD EPYC).", "The learned potential PET-OMat, screening and relaxations of candidate slabs, 4 runs: from 3.0 min (at most 96 atoms, 1 face) to 16 min (at most 200 atoms, 8 faces) on 16 vCPUs, summing to 28 min.", "r²SCAN relaxation in a fixed cell, 6 runs (spin-polarised, cell with vacuum): from 3.0 min (80 atoms, 6 k-points, 13 steps) to 22 min (120 atoms, 9 k-points, 15 steps) on 16 vCPUs, summing to 56 min.", "r²SCAN single point, 14 runs (spin-polarised): from 62 s (40 atoms, 72 k-points) to 23 min (120 atoms, 16 k-points, cell with vacuum) on 16 vCPUs (Intel Xeon), summing to 81 min.", "r²SCAN single point (120 atoms, 49 k-points, spin-polarised, cell with vacuum): 17 min on 32 vCPUs (Intel Xeon).", "r²SCAN single point with band energies, 4 runs (spin-polarised): from 19 s (40 atoms, 36 k-points, bands at 1 k-point) to 25 min (120 atoms, 16 k-points, bands at 20 k-points, cell with vacuum) on 16 vCPUs (Intel Xeon), summing to 35 min.", "HSE06 single point (40 atoms, 16 k-points, spin-polarised): 71 s on 32 vCPUs (AMD EPYC).", "HSE06 single point, 2 runs (80 atoms, spin-polarised, cell with vacuum): 9.2 min (4 k-points) and 20 min (6 k-points) on 16 vCPUs (Intel Xeon).", "Together these used 71 vCPU-hours.", "These runs were for 4 cuts of its faces together."]}}